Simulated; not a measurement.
{"formula": "LiCuF6", "space_group": "C2/c", "property": "refractive index and optical absorption", "method": {"name": "r²SCAN by independent particles, moved to HSE06's gap, without excitons, local fields, phonons or spin–orbit coupling", "program": "dft"}, "notes": ["The onsets share the error of HSE06's gap. In our one test on a compound with trivalent Cu, Ag or Au, the mixed-valent AgO, HSE06's gap was a few tenths of an eV narrower than the measured one, though it often overstates other metals' gaps between d levels.", "Coordinates of k are in the reciprocal axes of the conventional cell.", "The remaining notes are on the crystal's structure and ground state.", "In our tests on oxides and fluorides of Cu or Ag that is beyond divalent, the gap in r²SCAN was typically 45 to 65% narrower than HSE06's, which may itself be too wide."], "caution": "Some of these results are doubtful; see the notes after them.", "values": {"refractive_index_at_long_wavelengths": 2.18, "electronic_permittivity": 4.76, "refractive_index_at_589_nm": 2.59, "refractive_index_at_589_nm_by_polarisation": {"at 27° from a": 2.54, "along b": 2.56, "at 29° from c": 2.67}, "birefringence_at_long_wavelengths": 0.089, "birefringence_at_589_nm": 0.133, "abbe_number": null, "onset_of_direct_absorption_at_1_per_μm_eV": 2.5, "onset_above_band_gap_eV": 0.23, "onset_of_direct_absorption_at_10_per_μm_eV": 2.65, "direct_absorption_at_589_nm_per_μm": 0, "efficiency_of_an_ideal_solar_cell_0.5_μm_thick_by_direct_absorption_percent": 12.0}, "structure": {"cell": {"a": 7.933, "b": 5.701, "c": 8.429, "beta": 92.08}, "sites": [["Li", "4e", 0, 0.5304, 0.25], ["Cu", "4c", 0.25, 0.25, 0], ["F", "8f", 0.0701, 0.1852, 0.8789], ["F", "8f", 0.127, 0.2577, 0.17], ["F", "8f", 0.2028, 0.4521, 0.4666]], "relaxed_in": "r²SCAN", "starting_structure": "a calculated one from the Alexandria database"}, "ground_state": {"method": "r²SCAN", "program": "dft", "energy_above_hull_meV_per_atom": 122, "magnetic_order": "none"}, "notes_on_the_results": {"notes": ["The shift to HSE06's gap, of 1.38 eV, is probably set by d or f levels. It would then be false for the other transitions, and this spectrum far from the real one.", "Every transition is moved up by 1.38 eV, which makes the least direct gap 2.37 eV, as in HSE06. The band gap in HSE06 is 2.26 eV, and without phonons nothing is absorbed between the two.", "The transition across r²SCAN's least direct gap, at the zone-boundary point k = (1, 0, 0), is forbidden or nearly so: its Kane energy 2|p|²/m is under 0.01 eV. The first transition at that point whose mean Kane energy is 1 eV or more lies 2.86 eV higher.", "The polarisations' onsets lie close together: their spread, from where one reaches 1 per μm to where all do, is 0.05 eV.", "Up to 9 eV, the mean ε₂, smoothed by 0.1 eV, has peaks of 11 at 3.0 eV and 8.0 at 5.2 eV.", "The mean index rises by 0.7611 from 656 to 486 nm, for an Abbe number of 2.1, which doesn't count, since the crystal absorbs at or near those wavelengths.", "Sunlight (AM1.5G) offers 9.6 mA/cm² above the band gap of 2.26 eV, of which a film 500 nm thick on a mirror, with no reflection at its front, absorbs 6.7 by direct transitions. With only the radiative loss of a perfect absorber with that gap, a film's efficiency would be 12.0%. That is as uncertain as the absorption near the edge.", "The shift exceeds the gap that it corrects, so the strength of the absorption near the edge is uncertain.", "If this gap lies between the filled and the empty d levels of Cu, HSE06 may overstate it, since in pyrite it sets such levels over 1 eV farther apart than GW does (Zhang and Jiang, 2021, Front. Chem. 9, 747972). The onsets would then be too high, and the index too low.", "In hindsight, the test on AgO probably shows no error of HSE06's.", "The remaining notes are on the crystal's structure and ground state.", "Another structure of this formula, one built by analogy with a form of LiAuF₆, in space group R-3, lies 14 meV per atom below the crystal."], "on_the_method": {"known_error": "In our test on pyrite, in which so large a shift was set by d levels, this method put the edge of absorption over 1 eV too high."}}, "run_times": {"this_property": ["HSE06 single point with band energies (16 atoms, 108 k-points, bands at 8 k-points): 40 s on 16 vCPUs (Intel Xeon).", "r²SCAN single point with independent-particle optics (16 atoms, 180 k-points, 108 bands, k·p interpolation between the k-points): 2.0 min on 4 vCPUs (Intel Xeon).", "r²SCAN single point with independent-particle optics (16 atoms, 180 k-points, 1 k-point for the optics, 21 empty bands): 53 s on 4 vCPUs (Intel Xeon).", "Together these used 22 vCPU-minutes."]}}